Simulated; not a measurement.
{"formula": "Au2Se", "space_group": "P4/nmm", "property": "electronic permittivity and Born charges", "method": {"name": "HSE06 perturbation theory, with the ions held, on the structure from r²SCAN+rVV10", "program": "dft", "known_error": "In our tests of HSE06 on 19 crystals without moments, the electronic permittivity was typically 2% from the measured one, and at worst 35% too low."}, "notes": ["HSE06, or a U, can also open a gap in a crystal that is really a metal, and an insulator's response then doesn't apply to it.", "The structure's stability wasn't tested in HSE06."], "caution": "Some of these results are doubtful; see the notes after them.", "structure": {"origin_choice": 2, "cell": {"a": 5.706, "c": 4.421}, "sites": [["Au", "4d", 0, 0, 0], ["Se", "2c", 0.25, 0.25, 0.343]], "relaxed_in": "r²SCAN+rVV10", "starting_structure": "a calculated one from the Open Quantum Materials Database"}, "values": {"electronic_permittivity": null, "refractive_index": null, "principal_refractive_indices": null, "birefringence": null, "reflectance_below_the_gap": null, "electronic_polarisability_Å3_per_formula_unit": null, "electronic_permittivity_tensor": null, "born_charges_e": null}, "ground_state": {"method": "r²SCAN+rVV10", "program": "dft", "energy_above_hull_meV_per_atom": 106, "magnetic_order": "none"}, "notes_on_the_results": {"notes": ["The numbers that follow are only as calculated, and are too unsure to count as results. The response to a field didn't converge with the k-points of our usual mesh, and no finer one was run.", "Electronic permittivity ε∞, with the ions held: 11.80 in the plane of a and b and 6.38 along c, with a mean of 10.00. Well below the gap and above the vibrations, the mean gives a refractive index of 3.162, and the birefringence is 0.909, with the lower index for a field along c.", "Born charges in e, as means over directions: Au +0.66 (principal values +0.16, +0.26 and +1.55), Se −1.31 (principal values −1.61, −1.61 and −0.73).", "The crystal has no gap in r²SCAN+rVV10, and a separate run found one of 0.33 eV in HSE06. Band gap in HSE06, with spin–orbit coupling: none, or under 0.05 eV, against 0.33 eV without it.", "Where the gap without exact exchange is narrow or closed, as it is here, HSE06's electronic permittivity can be far off.", "The remaining notes are on the crystal's structure and ground state.", "The crystal's relaxation began in space group P2_1/m with 6 atoms in the primitive cell, and ended within 0.03 Å of the higher symmetry of space group P4/nmm.", "The ground state's bands, in r²SCAN+rVV10, touch or overlap only slightly, and that functional can close a real gap."]}, "run_times": {"this_property": ["HSE06 single point (6 atoms, 54 k-points): 21 s on 16 vCPUs (Intel Xeon).", "HSE06 DFPT permittivity and Born charges with their ground state (6 atoms, 54 k-points): 10 min on 16 vCPUs (Intel Xeon).", "r²SCAN DFPT permittivity and Born charges with their ground state (6 atoms, 54 k-points): 3.3 min on 4 vCPUs (Intel Xeon).", "r²SCAN DFPT permittivity and Born charges with their ground state (6 atoms, 250 k-points, 896-point non-uniform k-mesh for the field's response in a reduced basis): 5.2 min on 16 vCPUs (Intel Xeon).", "Together these used 4.4 vCPU-hours."]}}